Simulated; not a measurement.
{"formula": "InP", "space_group": "P6_3mc", "property": "point defect", "of": {"defect": "Zn on In's site"}, "method": {"name": "HSE06 supercell at one k-point, with the atoms held where r²SCAN+rVV10 left them after a search in PBEsol, and corrected for its size", "program": "VASP 6.6.1, with our DFT code for the band gap and the permittivities, and pydefect 0.10.1 for the correction", "known_error": "Only two deep acceptors' levels were checked, which were 0.06 and 0.13 eV deeper than measured."}, "notes": ["Charges from +1 to −1 were calculated, in a supercell of 48 atoms whose images lie 10.8 Å apart. There, at one mean-value k-point, away from Γ, VASP relaxed eight defect structures with PBEsol, and then, with r²SCAN+rVV10, the best at each charge that the defect held. A relaxation stops, often at its first step in the second functional, once it is predicted to gain under 4 meV more in the first or 8 meV in the second, and that gain is counted. One that runs out of steps may have up to 50 meV left. The size correction (after Kumagai and Oba) uses a static permittivity of 11.8 to 12.5 by axis.", "Only the nearest neighbours are listed, so longer bonds may be left out.", "A shallow level's depth isn't the hybrid's own, since the model takes its mass and permittivity from the study in r²SCAN.", "The remaining notes are on the crystal's structure and ground state.", "The gap in r²SCAN+rVV10 is typically 20 to 30% too narrow, by our tests."], "caution": "Some of these results are doubtful; see the notes after them.", "values": {"host_band_gap_eV": 1.48, "stable_charges": [0, -1], "transition_levels": [{"charges": "0/-1", "above_valence_band_eV": 0.06, "below_conduction_band_eV": 1.42, "kind": "shallow acceptor"}]}, "measured": ["Measured on InP (F-43m): defect level above the valence band 47 meV (for Zn, shallow acceptor).", "Measured on InP (phase not stated): defect level above the valence band 48 meV, or 0.048 eV (for Zn, 4.2 K, acceptor, free-bound photoluminescence).", "Measured on InP (F-43m): defect level above the valence band 0.046 eV (for Zn, acceptor).", "Measured on InP (F-43m): defect level above the valence band 47 meV (for Zn, acceptor).", "Measured on InP (phase not stated): defect level above the valence band 46.4 meV, or 0.0464 eV (for Zn, 10 K, acceptor, free-bound photoluminescence).", "Measured on InP (F-43m): defect level above the valence band 43 meV, or 0.043 eV (for Zn, shallow acceptor binding energy)."], "structure": {"cell": {"a": 4.155, "c": 6.82}, "sites": [["In", "2b", "1/3", "2/3", 0], ["P", "2b", "1/3", "2/3", 0.3745]], "relaxed_in": "r²SCAN+rVV10", "starting_structure": "a calculated one from the Open Quantum Materials Database"}, "ground_state": {"method": "r²SCAN+rVV10", "program": "our DFT code", "energy_above_hull_meV_per_atom": 0, "magnetic_order": "none"}, "notes_on_the_results": {"notes": ["VASP then ran HSE06 on two of the defect's structures and on the perfect cell, with the atoms held. Those are the states that were stable in r²SCAN or might become so, and the hybrid hasn't tested any other charge. The valence-band top is the perfect cell's highest level, moved by r²SCAN's step from its k-point to the true top, and the gap of 1.5 eV is HSE06's by our DFT code.", "As the Fermi level rises through the gap, the defect's charge goes from 0 to −1. (0/−1) is shallow: no deeper state of its hole was found, and a hydrogen-like model with a calculated band mass of 0.63 free-electron masses binds it by roughly 0.06 eV. No positive state was found to be stable in the gap.", "Counting from the valence-band top, the study from r²SCAN+rVV10's energies, in the same gap, has (0/−1) shallow, about 0.06 eV from the valence-band top by a hydrogen-like model.", "At a charge of −1, it has 4 P at 2.39 Å, where In had 4 P at 2.55 Å.", "In HSE06 some of the charge is in a band at a charge of 0, so that state is left out.", "These further numbers aren't settled. A state at a charge of 0 isn't counted, since some of the charge is in a band. If it is counted, then by HSE06's own states, at 0 and −1, (0/−1) lies 0.02 eV above the valence-band top. The energy of so spread a hole depends on the cell. At its one k-point, the perfect crystal's highest filled level lies 0.28 eV below the valence-band top, and the hole gains up to 0.11 eV by exchange with itself.", "Another form of this crystal is 5 meV per atom lower, so this one may be unstable to a distortion that this supercell can't hold."]}, "run_times": {"this_property": ["Our DFT code, r²SCAN single point, 2 runs (4 atoms): 5 s (144 k-points) and 6 s (486 k-points) on 4 vCPUs (AMD EPYC).", "Our DFT code, r²SCAN single point with band energies, 3 runs (4 atoms): from 6 s (245 k-points, bands at 4 k-points) to 9 s (144 k-points, bands at 3 k-points) on 4 vCPUs, summing to 23 s.", "Our DFT code, HSE06 single point (4 atoms, 196 k-points): 13 s on 16 vCPUs (AMD EPYC).", "Our DFT code, r²SCAN DFPT Γ-point phonons, permittivity and Born charges with their ground state (4 atoms, 320 k-points, 847-point k-mesh for the density and further k-points of its own for the field's response): 73 s on 4 vCPUs (AMD EPYC).", "pydefect, finite-size charge corrections, 8 runs: 2 to 3 s each on 4 vCPUs, summing to 20 s.", "Its runs, timed or not, include those on the perfect crystal, and the semilocal search for the defect's structures."]}}